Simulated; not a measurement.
{"material": "amorphous Ta₅₇Nb₂₉Hf₁₄ oxide", "family": "optical oxide films and glasses", "design": {"base": "Ta", "second": "Nb", "second_percent": 29, "third": "Hf", "third_percent": 14, "fourth": null, "fourth_percent": 0}, "nominal_atomic_percent": {"Hf": 4.08, "Nb": 8.45, "O": 70.85, "Ta": 16.62}, "method": "One cell of this glass, which learned potentials quenched from the melt and DFT then relaxed. One cell's values scatter about the glass's. Springs kept the hot anions from pairing. So fast a quench leaves more disorder than a real glass has, and the composition may really crystallise or unmix. VASP then calculated the cells in r²SCAN+rVV10 at one k-point, without spin. A cell counts as relaxed if no force is over 0.15 eV/Å. A learned potential proposes how the ions follow a strain or a field, and directions in which it slides are pinned. That can leave one cell's modulus a fifth too high. The moduli are Voigt's averages, an upper bound. Neighbours are counted within 1.32 times the cation's usual distance to its three nearest anions, and their means are over the cations. The mean bond length averages each kind of bond's median. The formation energy is from the elements' crystals and molecules, whose runs had their own cutoff and k-meshes, with no correction. The electrons' responses are plain r²SCAN's. The spectrum is of independent electrons on a finer mesh, with the empty bands raised by HSE06's shift. Tauc's line is fitted where α is 30,000 to 200,000 per cm, and no gap is given where it ends well below the cells' lowest transitions. The index is at 633 nm, from ε∞ in a finite field, with that spectrum's dispersion.", "check_against_measurements": {"summary": "Against measurements on dense films and bulk glasses of oxides and oxynitrides, this method's mean error, and its root-mean-square error in a change, were: density 1% low and 5% (45 cases); Young's modulus 18% low and 21% (29 cases); index 1% high and 3% (34 cases); dielectric constant κ 3% low and 37% (76 cases); Tauc gap 13% low and 23% (31 cases, and 1 with no value). Over amorphous materials of all sorts, they were 1% high and 2% for 50 bond lengths, and 1% high and 13% for 53 coordination numbers. No formation energy or thermal conductivity was compared.", "properties": {"density": {"bar": "met", "least_change_taken_as_resolved": "12%"}, "Young's modulus": {"bar": "missed, with an error in a change of 21% (23% among films), against a bar of 11% and 64% for predicting no change", "least_change_taken_as_resolved": "26%"}, "refractive index": {"bar": "missed, with an error in a change of 4.1% among films, against a bar of 3.5% and 19% for predicting no change", "least_change_taken_as_resolved": "7%"}, "dielectric constant κ": {"bar": "missed, with an error in a change of 37% (45% among films), against a bar of 15% and 90% for predicting no change", "least_change_taken_as_resolved": "57%"}, "Tauc gap": {"bar": "missed, with an error in a change of 23%, against a bar of 9% and 39% for predicting no change", "least_change_taken_as_resolved": "26%"}, "mean bond length": {"bar": "missed, with an error in a change of 2.7% among films, against a bar of 2% and 22% for predicting no change", "least_change_taken_as_resolved": "4%"}, "mean coordination number": {"bar": "missed, with an error in a change of 13% (15% among films), against a bar of 10% and 69% for predicting no change", "least_change_taken_as_resolved": "17%"}}}, "atoms_in_the_cell": {"Hf": 4, "Nb": 9, "O": 73, "Ta": 17}, "density_g_per_cm3": 6.154, "youngs_modulus_gpa": 57.822, "mean_coordination": 5.533, "mean_bond_length_angstrom": 1.964, "formation_energy_ev_per_atom": -3.019, "static_dielectric_constant": 17.964, "refractive_index": 2.043, "tauc_gap_ev": 4.486, "bulk_modulus_gpa": 52.435, "shear_modulus_gpa": 21.965, "electronic_dielectric_constant": 3.997, "hse06_gap_between_levels_at_gamma_ev": 4.191, "failures": [], "structure_from_the_learned_potential": {"cubic_cell_side_angstrom": 11.66, "positions_angstrom": {"Hf": [[3.199, 6.292, 10.788], [5.941, 7.433, 6.821], [4.737, 3.496, 10.301], [7.831, 11.226, 9.443]], "Nb": [[6.374, 9.773, 0.869], [7.079, 6.758, 2.283], [1.904, 10.928, 8.164], [4.847, 9.021, 4.143], [9.869, 3.943, 6.356], [4.934, 9.511, 9.808], [10.607, 9.291, 7.635], [1.406, 5.57, 1.877], [8.36, 8.673, 5.184]], "O": [[0.225, 10.365, 0.732], [3.672, 5.108, 5.71], [7.913, 7.444, 6.534], [4.697, 9.957, 0.072], [10.644, 5.311, 7.164], [3.916, 4.85, 2.855], [3.272, 10.378, 9.317], [4.256, 7.826, 10.262], [1.357, 2.065, 10.623], [8.132, 0.236, 7.563], [0.992, 3.982, 8.563], [9.311, 10.945, 10.957], [8.197, 7.674, 3.683], [10.283, 3.083, 10.105], [1.735, 4.37, 0.407], [11.069, 7.592, 8.219], [4.646, 5.089, 0.053], [0.003, 1.649, 1.151], [1.838, 6.095, 7.403], [6.561, 4.972, 2.114], [11.318, 1.2, 3.745], [2.424, 6.786, 1.001], [8.047, 4.288, 5.864], [8.556, 5.122, 10.902], [10.795, 11.054, 6.548], [0.42, 10.001, 8.753], [6.138, 2.166, 6.999], [1.553, 6.833, 9.889], [4.323, 1.668, 9.643], [3.351, 8.153, 3.475], [1.679, 10.151, 6.386], [9.107, 9.697, 8.514], [11.3, 5.904, 1.399], [8.29, 9.471, 1.381], [9.321, 1.608, 5.457], [3.725, 2.848, 7.465], [5.952, 5.467, 7.263], [7.764, 1.46, 10.005], [5.793, 11.336, 8.749], [6.368, 9.054, 5.428], [5.657, 8.619, 8.292], [2.245, 0.806, 1.736], [10.78, 3.78, 4.663], [4.075, 10.715, 4.503], [10.514, 0.802, 8.978], [5.853, 9.688, 2.714], [3.739, 2.754, 0.556], [1.355, 0.996, 8.289], [3.535, 0.114, 6.948], [10.995, 5.625, 10.246], [1.295, 10.708, 3.584], [10.93, 2.528, 7.233], [6.314, 3.073, 0.059], [8.743, 6.348, 1.546], [10.126, 8.691, 5.851], [6.832, 9.714, 10.502], [3.545, 4.816, 9.319], [10.095, 8.115, 11.471], [5.547, 6.897, 3.639], [8.192, 1.366, 2.914], [6.299, 7.747, 0.95], [5.78, 2.391, 2.446], [6.503, 3.811, 9.325], [8.717, 2.602, 0.524], [8.641, 3.498, 8.151], [8.583, 10.607, 4.623], [1.993, 1.382, 4.895], [1.814, 6.047, 3.703], [6.783, 0.057, 0.771], [1.371, 3.462, 2.724], [4.269, 7.629, 5.681], [10.17, 11.085, 2.344], [1.475, 3.682, 5.848]], "Ta": [[2.359, 11.233, 5.004], [9.413, 0.449, 3.914], [7.193, 1.776, 1.293], [0.084, 2.34, 9.195], [8.346, 3.254, 10.372], [5.01, 3.95, 1.631], [2.646, 4.348, 7.178], [6.904, 3.86, 7.368], [4.774, 1.14, 7.913], [0.491, 0.029, 2.035], [3.663, 6.299, 4.228], [9.946, 6.236, 0.028], [0.72, 2.796, 4.345], [1.766, 2.423, 0.745], [9.832, 0.806, 7.203], [0.39, 6.039, 8.658], [9.935, 9.891, 0.592]]}}, "structure_relaxed_by_dft": {"cubic_cell_side_angstrom": 11.606, "positions_angstrom": {"Hf": [[3.088, 6.224, 10.8], [5.948, 7.387, 6.829], [4.727, 3.482, 10.249], [7.76, 11.144, 9.389]], "Nb": [[6.376, 9.733, 0.884], [7.046, 6.743, 2.264], [1.877, 10.841, 8.128], [4.851, 8.986, 4.167], [9.812, 3.898, 6.266], [4.875, 9.423, 9.828], [10.539, 9.249, 7.562], [1.409, 5.579, 1.919], [8.347, 8.615, 5.163]], "O": [[0.256, 10.315, 0.727], [3.696, 5.079, 5.691], [7.927, 7.4, 6.537], [4.677, 9.952, 0.12], [10.585, 5.252, 7.118], [3.825, 4.896, 2.802], [3.225, 10.288, 9.284], [4.179, 7.773, 10.314], [1.35, 2.126, 10.565], [8.037, 0.26, 7.526], [1.001, 3.984, 8.496], [9.277, 10.855, 10.865], [8.173, 7.58, 3.683], [10.235, 3.066, 10.025], [1.801, 4.441, 0.37], [10.952, 7.548, 8.178], [4.632, 5.079, 0.035], [0.002, 1.673, 1.156], [1.83, 6.108, 7.337], [6.508, 4.958, 2.127], [11.29, 1.193, 3.748], [2.38, 6.844, 1.061], [7.991, 4.285, 5.796], [8.523, 5.106, 10.772], [10.703, 11.034, 6.467], [0.358, 9.959, 8.712], [6.083, 2.104, 6.907], [1.533, 6.85, 9.81], [4.305, 1.654, 9.601], [3.292, 8.172, 3.547], [1.638, 10.061, 6.354], [9.0, 9.644, 8.385], [11.242, 5.837, 1.4], [8.283, 9.386, 1.385], [9.251, 1.667, 5.428], [3.689, 2.798, 7.419], [5.923, 5.415, 7.236], [7.722, 1.417, 10.012], [5.733, 11.241, 8.731], [6.36, 9.008, 5.455], [5.629, 8.523, 8.325], [2.256, 0.827, 1.694], [10.741, 3.776, 4.59], [4.104, 10.707, 4.482], [10.459, 0.797, 8.923], [5.89, 9.592, 2.739], [3.723, 2.755, 0.546], [1.362, 0.98, 8.263], [3.488, 0.072, 6.914], [10.994, 5.551, 10.196], [1.311, 10.648, 3.565], [10.93, 2.507, 7.15], [6.268, 3.071, 0.063], [8.678, 6.307, 1.482], [10.137, 8.636, 5.765], [6.803, 9.626, 10.481], [3.51, 4.784, 9.254], [10.092, 8.064, 11.396], [5.494, 6.888, 3.629], [8.185, 1.391, 2.908], [6.25, 7.704, 0.926], [5.75, 2.405, 2.459], [6.503, 3.766, 9.258], [8.69, 2.659, 0.547], [8.603, 3.336, 8.026], [8.541, 10.557, 4.603], [2.008, 1.378, 4.878], [1.76, 6.047, 3.751], [6.78, 0.056, 0.816], [1.388, 3.472, 2.685], [4.259, 7.607, 5.703], [10.133, 11.049, 2.321], [1.494, 3.7, 5.809]], "Ta": [[2.372, 11.17, 5.002], [9.391, 0.451, 3.905], [7.167, 1.797, 1.306], [0.102, 2.333, 9.111], [8.321, 3.226, 10.322], [4.96, 3.949, 1.629], [2.671, 4.359, 7.182], [6.864, 3.791, 7.29], [4.743, 1.104, 7.872], [0.521, 0.035, 2.033], [3.629, 6.306, 4.239], [9.919, 6.19, 0.006], [0.756, 2.801, 4.335], [1.742, 2.473, 0.754], [9.745, 0.831, 7.165], [0.372, 6.013, 8.586], [9.92, 9.837, 0.576]]}}, "run_times": ["melt and quench on the learned potential PET-MAD-S 1.6 (with VASP's single points, to correct its pressure), 4 runs (96 to 103 atoms): 5,832 to 7,157 s each on 4 vCPUs (AMD EPYC).", "r²SCAN+rVV10 relaxation in VASP, 6 runs (96 to 103 atoms): 646 to 1,594 s each on 16 vCPUs (AMD EPYC, Intel Xeon).", "r²SCAN response to a field in VASP, 4 runs (96 to 103 atoms): 1,952 to 3,382 s each on 16 vCPUs (AMD EPYC, Intel Xeon).", "r²SCAN+rVV10 force constants in VASP, 4 runs (96 to 103 atoms): 590 to 1,075 s each on 16 vCPUs (AMD EPYC, Intel Xeon).", "r²SCAN+rVV10 elastic constants in VASP, 6 runs (96 to 103 atoms): 838 to 2,617 s each on 16 vCPUs (AMD EPYC, Intel Xeon).", "HSE06 levels in VASP, 4 runs (96 to 103 atoms): 260 to 424 s each on 16 vCPUs (AMD EPYC, Intel Xeon).", "r²SCAN optical spectrum in VASP, 4 runs (96 to 103 atoms): 716 to 1,285 s each on 16 vCPUs (AMD EPYC, Intel Xeon).", "r²SCAN response to a field in VASP (again, by damped steps, as the Born charges had missed their sum rule) (96 atoms): 4,606 s on 16 vCPUs (AMD EPYC).", "melt and quench on the learned potential PET-MAD-S 1.6, 2 runs (96 atoms): 5,453 to 7,516 s each on 4 vCPUs (AMD EPYC)."]}